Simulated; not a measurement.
{"formula": "Fe7Ge", "space_group": "I4/mmm", "property": "magnetic ground state among collinear orders", "method": {"name": "r²SCAN", "program": "dft", "known_error": "On metals of V to Ni other than oxides and halides in our tests, it told rightly whether a magnet has a net moment or is an antiferromagnet in 82 of 96, made strong magnets' net moments 14% too large on average, and gave moments to 13 of 22 that have no magnetic order. Its competing phases and elements may have used one too. Put on one zero, their energies agreed within 0.13 meV per atom in nine of ten, but about one magnetic run in fifty ended in another state."}, "notes": ["The moments are spins alone, and a site's is that within a sphere whose radius is about 0.4 of its atom's shortest bond.", "A label such as Fe1 counts that element's sites, in the structure's order.", "Moments that are too large can reverse the polarisation's sign, as they do in iron.", "r²SCAN puts the magnetic metals Cr, Fe and Co too low in energy beside many of their compounds, so one that has been made can seem unstable, most of all where that element is among its competing phases.", "In our tests r²SCAN made most magnetic metals' net moments too large, a few by over half. A weak moment can be several times too large, and even a large one may not be real."], "caution": "Some of these results are doubtful; see the notes after them.", "values": {"magnetic_order": "ferromagnetic", "kind_of_order_is_decided_in_this_method": true, "net_moment_μB_per_formula_unit": 18.59, "magnetisation_T": 2.23, "site_moments_μB": {"Fe1": 2.61, "Fe2": 2.91, "Fe3": 2.76, "Ge": -0.13}, "spin_polarisation_at_fermi_level_percent": -32, "list_of_orders": [{"order": "parallel spins", "energy_meV_per_magnetic_atom": 0}, {"order": "spins opposed in none of the Fe3–Fe3 pairs at 2.49 Å, none of the Fe2–Fe2 pairs at 2.49 Å, half of the Fe1–Fe3 pairs at 2.61 Å and none of the Fe2–Fe3 pairs at 2.63 Å", "energy_meV_per_magnetic_atom": 53}, {"order": "spins opposed in none of the Fe3–Fe3 pairs at 2.49 Å, none of the Fe2–Fe2 pairs at 2.49 Å, all of the Fe1–Fe3 pairs at 2.61 Å and none of the Fe2–Fe3 pairs at 2.63 Å", "energy_meV_per_magnetic_atom": 91}, {"order": "spins opposed in all of the Fe3–Fe3 pairs at 2.49 Å, none of the Fe2–Fe2 pairs at 2.49 Å, half of the Fe1–Fe3 pairs at 2.61 Å and half of the Fe2–Fe3 pairs at 2.63 Å", "energy_meV_per_magnetic_atom": 329}]}, "structure": {"cell": {"a": 3.524, "c": 15.64}, "sites": [["Fe", "2a", 0, 0, 0], ["Fe", "4e", 0, 0, 0.2478], ["Fe", "8g", 0, 0.5, 0.1233], ["Ge", "2b", 0, 0, 0.5]], "relaxed_in": "r²SCAN", "starting_structure": "a calculated one from the Alexandria database"}, "ground_state": {"method": "r²SCAN", "program": "dft", "energy_above_hull_meV_per_atom": 66}, "notes_on_the_results": {"notes": ["By their coarse meshes of k-points, the list's energies can be several meV off.", "The polarisation is averaged over about 0.1 eV, and is negative since it favours the minority spin.", "This is the lowest state found from 22 collinear starts. The list's distances and energies, per Fe, are from rougher runs with fewer k-points, on the structure relaxed from parallel spins. With the two compared states relaxed and with the full k-points, the best other state lies 49 meV per Fe higher. The list leaves out further states, from +152 up."]}}